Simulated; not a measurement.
{"formula": "Sc3CSb", "space_group": "Cmmm", "property": "orbital make-up of the electronic states", "method": {"name": "r²SCAN, with Löwdin's projections of the states", "program": "our DFT code", "known_error": "In our tests on 61 crystals, our DFT code and VASP agreed within 0.05 eV on a centre and 1 point on a share nine times in ten, but another choice of orbitals often changes a share by 10 to 60% of itself, and typically moves a centre by 0.1 eV, or by 0.3 for an early metal's d and 0.7 for a metal's p."}, "notes": ["Our DFT code projects the states on free atoms' orbitals, made orthogonal by Löwdin's method, and our own script averages over energy, so counts and shares are approximate.", "A shell's centre is the mean energy of the middle 80% of its filled states, over all its element's atoms, and its marks are the means around their 10% and 90% points. Its count includes its share of the bonds, so a formally empty shell has one too.", "Energies are from the Fermi level, and states are counted down to −17 eV. A shell may have gaps between its marks, so its centre is a mean and needn't be a level. Weight in a distant band can pull a mark far out, and the centre too.", "Densities of states are of both spins, and are converged to about 5%, except beside narrow peaks and in dips. Those at the Fermi level are averaged over about 0.1 eV, so beside a steep edge they take in its tail.", "The rest of the states lies in shells that aren't named, such as most elements' outer s, or in no orbital, as between the atoms. Most metals' empty p shells aren't projected on, so their neighbours' counts and shares take in part of that weight.", "The d shell of Sc is wide enough to take in part of the neighbours' states, so its weight in the filled states and at the Fermi level can be too high.", "These states are calculated without spin–orbit coupling, which would split Sb 5p."], "values": {"filled_shells": {"Sc 3d": {"electrons_per_atom": 1.9, "centre_eV": -2.42, "lower_mark_eV": null, "upper_mark_eV": -0.3}, "C 2p": {"electrons_per_atom": 3.5, "centre_eV": -2.92, "lower_mark_eV": -4.4, "upper_mark_eV": -1.9}, "Sb 5s": {"electrons_per_atom": 1.6, "centre_eV": -10.21, "lower_mark_eV": -10.9, "upper_mark_eV": -8.4}, "Sb 5p": {"electrons_per_atom": 4.0, "centre_eV": -3.57, "lower_mark_eV": -4.9, "upper_mark_eV": -2.0}}, "states_at_the_fermi_level_per_eV_per_atom": 0.5, "mean_states_per_eV_per_atom_in_ranges_from_the_fermi_level": {"−1.5 to 0 eV": 0.31, "−0.3 to 0 eV": 0.43, "0 to 0.3 eV": 0.53, "0 to 1.5 eV": 0.9}, "shares_at_the_fermi_level_percent": {"Sc 3d": 86, "Sb 5p": 3, "C 2p": 2, "the rest": 8}, "states_at_the_fermi_level_per_eV_per_atom_of_its_element": {"Sc 3d": 0.72, "C 2p": 0.059, "Sb 5s": 0.009, "Sb 5p": 0.075}}, "structure": {"cell": {"a": 6.307, "b": 13.434, "c": 4.46}, "sites": [["Sc", "4e", 0.25, 0.25, 0], ["Sc", "4g", 0.2367, 0, 0], ["Sc", "4j", 0, 0.1298, 0.5], ["C", "4i", 0, 0.1283, 0], ["Sb", "4j", 0, 0.3634, 0.5]], "relaxed_in": "r²SCAN", "starting_structure": "a calculated one from the Alexandria database"}, "ground_state": {"method": "r²SCAN", "program": "our DFT code", "energy_above_hull_meV_per_atom": 17, "magnetic_order": "none"}, "notes_on_the_results": {"notes": ["Part of Sc 3d lies far down, among the s bands, which pull its lower mark down to −7.1 eV, so that isn't given as a value.", "Within 1.5 eV of the Fermi level the density of states, per eV and atom and averaged over about 0.1 eV, is highest (1.31) at +1.10 eV. Within 1.5 eV of the Fermi level it is lowest (0.089) at −1.10 eV.", "The remaining notes are on the crystal's structure and ground state.", "The crystal lies 17 meV per atom above another structure of this formula, one from OQMD in space group Pm-3m."]}, "run_times": {"this_property": ["Our DFT code, r²SCAN single point with density of states (10 atoms, 288 k-points, 2,160-point k-mesh for the density of states): 30 s on 16 vCPUs (AMD EPYC)."]}}